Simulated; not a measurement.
{"formula": "Zr3Ni6Si5", "space_group": "Pmmn", "property": "orbital make-up of the electronic states", "method": {"name": "r²SCAN, with Löwdin's projections of the states", "program": "our DFT code", "known_error": "In our tests on 61 crystals, our DFT code and VASP agreed within 0.05 eV on a centre and 1 point on a share nine times in ten, but another choice of orbitals often changes a share by 10 to 60% of itself, and typically moves a centre by 0.1 eV, or by 0.3 for an early metal's d and 0.7 for a metal's p."}, "notes": ["Our DFT code projects the states on free atoms' orbitals, made orthogonal by Löwdin's method, and our own script averages over energy, so counts and shares are approximate.", "A shell's centre is the mean energy of the middle 80% of its filled states, over all its element's atoms, and its marks are the means around their 10% and 90% points. Its count includes its share of the bonds, so a formally empty shell has one too.", "Energies are from the Fermi level, and states are counted down to −12 eV, or −17 for Zr 4d and Si 3p. A shell may have gaps between its marks, so its centre is a mean and needn't be a level. Weight in a distant band can pull a mark far out, and the centre too.", "Densities of states are of both spins, and are converged to about 5%, except beside narrow peaks and in dips. Those at the Fermi level are averaged over about 0.1 eV, so beside a steep edge they take in its tail.", "The rest of the states lies in shells that aren't named, such as most elements' outer s, or in no orbital, as between the atoms. Most metals' empty p shells aren't projected on, so their neighbours' counts and shares take in part of that weight."], "structure": {"origin_choice": 2, "cell": {"a": 3.8, "b": 11.561, "c": 8.574}, "sites": [["Zr", "2a", 0.25, 0.25, 0.2492], ["Zr", "4e", 0.25, 0.5715, 0.2594], ["Ni", "2b", 0.25, 0.75, 0.0358], ["Ni", "2b", 0.25, 0.75, 0.4878], ["Ni", "4e", 0.25, 0.0908, 0.5048], ["Ni", "4e", 0.25, 0.5605, 0.9144], ["Si", "2a", 0.25, 0.25, 0.6789], ["Si", "4e", 0.25, 0.1339, 0.965], ["Si", "4e", 0.25, 0.5867, 0.6443]], "relaxed_in": "r²SCAN", "starting_structure": "a calculated one from the Alexandria database"}, "values": {"filled_shells": {"Zr 4d": {"electrons_per_atom": 3.2, "centre_eV": -2.87, "lower_mark_eV": -7.1, "upper_mark_eV": -0.5}, "Ni 3d": {"electrons_per_atom": 8.9, "centre_eV": -2.43, "lower_mark_eV": -4.2, "upper_mark_eV": -1.0}, "Si 3p": {"electrons_per_atom": 3.1, "centre_eV": -3.97, "lower_mark_eV": -6.7, "upper_mark_eV": -1.1}}, "states_at_the_fermi_level_per_eV_per_atom": 0.47, "mean_states_per_eV_per_atom_in_ranges_from_the_fermi_level": {"−1.5 to 0 eV": 0.72, "−0.3 to 0 eV": 0.61, "0 to 0.3 eV": 0.44, "0 to 1.5 eV": 0.42}, "shares_at_the_fermi_level_percent": {"Ni 3d": 50, "Zr 4d": 25, "Si 3p": 18, "the rest": 7}, "states_at_the_fermi_level_per_eV_per_atom_of_its_element": {"Zr 4d": 0.55, "Ni 3d": 0.54, "Si 3p": 0.24}}, "ground_state": {"method": "r²SCAN", "program": "our DFT code", "energy_above_hull_meV_per_atom": 25, "magnetic_order": "none"}, "notes_on_the_results": {"notes": ["Within 1.5 eV of the Fermi level the density of states, per eV and atom and averaged over about 0.1 eV, is highest (1.14) at the lower end of that range. Within 1.5 eV of the Fermi level it is lowest (0.31) at the upper end of that range."]}, "run_times": {"this_property": ["Our DFT code, r²SCAN single point with density of states (28 atoms, 108 k-points, 816-point k-mesh for the density of states): 2.8 min on 16 vCPUs (Intel Xeon)."]}}